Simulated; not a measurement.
{"formula": "Cu2ZnSiTeSe3", "space_group": "Cm", "property": "band gap", "method": {"name": "HSE06, without phonons or spin–orbit coupling, but for the values that name the coupling", "program": "dft", "known_error": "In our tests on 80 compounds of Cu or Ag, HSE06 missed the measured gap by 0.35 eV on average, and was usually too narrow."}, "notes": ["The change that spin–orbit coupling makes to the gap is from HSE06 made self-consistent with it."], "values": {"band_gap_eV": 1.34, "gap_type": "direct", "valence_top_at": "Γ", "conduction_bottom_at": "Γ", "least_direct_gap_eV": 1.34, "band_gap_with_spin_orbit_eV": 1.26, "least_direct_gap_with_spin_orbit_eV": 1.26}, "structure": {"cell": {"a": 8.013, "b": 7.932, "c": 6.888, "beta": 124.97}, "sites": [["Cu", "4b", 0, 0.2351, 0], ["Zn", "2a", 0.4957, 0, 0.4789], ["Si", "2a", 0.9779, 0, 0.4797], ["Te", "2a", 0.3614, 0, 0.7488], ["Se", "2a", 0.873, 0, 0.7303], ["Se", "4b", 0.3649, 0.264, 0.2343]], "relaxed_in": "r²SCAN", "starting_structure": "a calculated one from the Open Quantum Materials Database"}, "ground_state": {"method": "r²SCAN", "program": "dft", "energy_above_hull_meV_per_atom": 30, "band_gap_eV": 0.67, "band_gap_with_spin_orbit_eV": 0.63, "magnetic_order": "none"}, "run_times": {"this_property": ["HSE06 single point with band energies (8 atoms, 75 k-points, bands at 3 k-points): 43 s on 16 vCPUs (Intel Xeon).", "HSE06 single point (8 atoms, 3×3×3 k-mesh): 8 s on 16 vCPUs (AMD EPYC).", "HSE06+SOC single point (8 atoms, 3×3×3 k-mesh): 1.8 min on 16 vCPUs (Intel Xeon).", "Together these used 43 vCPU-minutes."]}}